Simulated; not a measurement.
{"property": "capture of carriers at a defect's level", "host": "Hf₀.₅Zr₀.₅O₂ in hafnia's polar orthorhombic form, with Hf and Zr in alternate (001) planes", "formula": "HfZrO4", "space_group": "Pc", "defect": "La on a site of Zr next to W on a site of Hf", "symbol": "La_Zr–W_Hf", "level": "(0/-1)", "series": ["Capture at the levels of La_Zr–W_Hf in Hf₀.₅Zr₀.₅O₂ in hafnia's polar orthorhombic form, with Hf and Zr in alternate (001) planes", "Capture at the (0/-1) level of La_Zr in Hf₀.₅Zr₀.₅O₂ in hafnia's polar orthorhombic form, with Hf and Zr in alternate (001) planes, alone and with a neighbouring defect", "Capture at the (0/-1) level of W_Hf in Hf₀.₅Zr₀.₅O₂ in hafnia's polar orthorhombic form, with Hf and Zr in alternate (001) planes, alone and with a neighbouring defect"], "method": "Every value is calculated by DFT, and not measured, in our plane-wave PAW DFT code. Each is under its method's name: the screened hybrid HSE06; DD-r²SCAN, which is r²SCAN with a share of 1/ε∞ = 0.205 of unscreened exact exchange; the middle-range hybrid HISS; or plain r²SCAN, whose gap is too narrow. The cell has 144 sites, on r²SCAN's lattice, with one mean-value k-point and smooth cutoffs centred on 510 eV (HSE06 and HISS) and 540 eV (DD-r²SCAN and r²SCAN). Each charge's start came from a search of many sites, shapes and spins in r²SCAN and HSE06, on an earlier build. HSE06 relaxed those starts. To find two states that a downhill path joins, one charge's structure is then given the other charge and relaxed. Each method relaxed both states at those spins, and followed each along the line through the minima, with closed shells kept unpolarised. Lower electronic states were searched for at both minima's structures, and not at the other points. The points take a looser SCF tolerance than the default, which moved a test's energy by under 0.2 meV. Where the carrier leaves its orbital on the defect, the difference of the two curves is extended as a straight line. Levels have Kumagai and Oba's correction (Phys. Rev. B 89, 195205), and count from that method's own band edges. The ions beyond the cell are added, as a second vibration that a point charge displaces, to the relaxation energies, Huang–Rhys factors, light, barriers and cross-sections. Cross-sections follow Alkauskas, Yan and Van de Walle (Phys. Rev. B 90, 075202), on each method's anharmonic curves. All take HSE06's electron–phonon coupling with the bands within 26 meV of the edge, uncorrected for the cell's charge, and a point charge's Sommerfeld factor at HSE06's harmonic mean mass. That analysis is by our own code. There is no spin–orbit coupling, dispersion term, vibrational entropy or narrowing of the gap by vibrations.", "lab_check": {"result": "This kind missed most of the marks that were set before it was compared with measurements. Only its levels passed. The figures are HSE06's, mostly for Si, Ge and GaN, and no gate oxide or silicon nitride was checked.", "levels": "Passed in HSE06 and DD-r²SCAN, and missed in the other two. 55 of 57 were found, and missed by 0.13 eV on average (10% of the gap), and by up to 0.67. DD-r²SCAN's missed by 0.13, HISS's by 0.18 and r²SCAN's by 0.28. Differences within a host missed by 0.14 eV, which is 90% of their mean size, though those over 0.2 eV had the right sign in 93% of pairs. The only three in oxides (Ga₂O₃ and ZnO) were all about 0.4 eV too shallow (34 to 71% of their depth). HSE06's gaps of GaN and AlN are 8% too narrow, and the other hybrids' 5 to 16% too wide. Oxides' gaps may be further off.", "relaxation_energies": "Missed. 20 were too large by 0.17 eV on average (53% of the measured mean), as an offset and not a factor, and the other hybrids' were larger still. In GaN about 0.07 eV of that comes from how the measured ones are defined. Changes within a host were good to 28%, and those over 0.1 eV had the right sign in 96% of pairs. Ten phonon energies were 37% too low, largely as they leave out the ions beyond the cell.", "light": "Missed. All 16 energies were too low, by 0.45 eV on average (17%; DD-r²SCAN's missed by 12% and HISS's by 11%) and by up to 1.3 in ZnO, though changes over 0.2 eV within a host all had the right sign. Ten widths in GaN were within 11% on average, but their order was unreliable.", "cross_sections": "Missed badly. 30 of 44 got a value. The 16 that release under three times their relaxation energy were off by a median factor of 10, and by up to 10⁵. The other 14 were off by a median factor of about 6,000, and by up to 10¹⁰ or more, nearly all too low, as were all 7 at attractive centres.", "barriers": "Missed. The cross-sections' own had a value for only 11, which missed by 0.02 eV on average, or as much as their size. Of the 16 classical barriers on the curves, 8 were under 0.1 eV, and the rest were 0.12 to 2.3 eV. So a high barrier or a small cross-section here doesn't show that the real capture is slow."}, "known_error": "A random sample, of 69 levels of 25 defects, was repeated in HSE06 in a cell about twice as large, at one k-point. In gaps over 2 eV the levels moved by 0.3% of the gap on average, the relaxation energies by 1.5% of their mean and the barriers by 5% of theirs. In narrower gaps those were 1.3%, 7% and 27%, the last mostly in a few cases. Cross-sections typically moved under twofold, but at worst by over 10⁵ (in Ge). By the later, fuller set of those repeats, about one in nine distances between the minima, and one in seven Huang–Rhys factors, moved by 10% or more. Searching 26 crossings in all coordinates changed their barriers by about 20% of their mean, and lowered 5 by over 0.1 eV. In a small cell, VASP's HSE06 repeated 172 sums of the two relaxation energies to 0.3% of their mean in the wider gaps, and to 0.5% in the narrower. In one more it ended in another electronic state, and was 55% higher. A barrier that rests on an extended curve is rough. Searching 61 defects again, with three times the random moves, found a lower state at 7 of their 183 stable charges (4%).", "definitions": "Q is the mass-weighted distance along the straight line from the higher charge's minimum (x = 0) to the lower's (x = 1). A charge's relaxation energy is its energy at the other's structure above its own minimum. Its phonon energy is from the cell's curvature along Q about that minimum, and its Huang–Rhys factor counts the phonons in its relaxation. A barrier on the curves is the least classical energy at which the two states meet, with the carrier at its band's edge. Tunnelling or a crossing off the line can make a real activation energy far lower, and a repulsive centre's field adds to it. Marcus's is (released − λ)²/4λ, for the mean relaxation energy λ, where the two are within twofold. A capture is inverted if it releases more than the final charge's relaxation energy. Light's energies are vertical ones, between the level and that band's edge. They're given where they lie in the gap and both charges keep the carrier on the defect, and don't show that it glows. A width is at half height, for a Gaussian. It takes one vibration along the line for all those in the cell, and so is narrower than they would give wherever soft and stiff ones both take part. A cross-section is for direct capture by many phonons alone, into one final structure, and is the coefficient over √(3kT/m), with the density-of-states mass. It leaves out capture through excited or hydrogen-like states, other vibrations, Auger capture and light, so a real one can be far larger. The carrier is taken to be in its band, though many oxides trap holes by themselves. A host's atom between the sites, with an empty site beside it, has sometimes just swung aside by about 1 Å, with its bonds whole. A small v is a vacancy.", "notes_with_values_in_HSE06_unless_they_name_another_method": ["In this host HSE06 traps a hole with no defect, about 0.35 eV from its band's edge. So a defect binds one only by as much as its level is deeper than that."], "band_gap_eV": {"HSE06": 5.62, "DD-r²SCAN": 6.33, "HISS": 6.49, "r²SCAN": 4.47}, "level_above_valence_band_eV": {"HSE06": 3.76, "DD-r²SCAN": 4.01, "HISS": 4.2, "r²SCAN": 3.07}, "distance_between_the_minima_u½Å": {"HSE06": 1.79, "DD-r²SCAN": 1.81, "HISS": 1.76, "r²SCAN": 1.73}, "longest_move_of_an_atom_Å": {"HSE06": 0.16, "DD-r²SCAN": 0.17, "HISS": 0.16, "r²SCAN": 0.16}, "part_of_each_relaxation_energy_from_ions_beyond_the_cell_eV": 0.29, "states": [{"charge": 0, "net_spin_μB": 1, "structure_in_HSE06": "One La lies on a 7-fold site of Zr, with 8 O at 2.28 to 2.88 Å. One W lies on a 7-fold site of Hf, with 7 O at 1.85 to 2.27 Å. Those two atoms are 3.74 Å apart.", "relaxation_energy_eV": {"HSE06": 0.97, "DD-r²SCAN": 1.0, "HISS": 1.05, "r²SCAN": 0.89}, "phonon_energy_meV": {"HSE06": 43, "DD-r²SCAN": 44, "HISS": 47, "r²SCAN": 42}, "Huang_Rhys_factor": {"HSE06": 19.0, "DD-r²SCAN": 20.0, "HISS": 20.0, "r²SCAN": 18.0}}, {"charge": -1, "net_spin_μB": 2, "structure_in_HSE06": "One La lies on a 7-fold site of Zr, with 8 O at 2.24 to 2.90 Å. One W lies on a 7-fold site of Hf, with 7 O at 1.93 to 2.26 Å. Those two atoms are 3.76 Å apart.", "relaxation_energy_eV": {"HSE06": 0.98, "DD-r²SCAN": 1.02, "HISS": 1.08, "r²SCAN": 0.88}, "phonon_energy_meV": {"HSE06": 42, "DD-r²SCAN": 43, "HISS": 46, "r²SCAN": 41}, "Huang_Rhys_factor": {"HSE06": 20.0, "DD-r²SCAN": 21.0, "HISS": 21.0, "r²SCAN": 18.0}}], "electron_capture": {"reaction": "La_Zr–W_Hf(0) + e⁻ → La_Zr–W_Hf(-1)", "centre": "neutral", "energy_released_eV": {"HSE06": 1.86, "DD-r²SCAN": 2.32, "HISS": 2.29, "r²SCAN": 1.4}, "barrier_on_the_curves_eV": {"r²SCAN": 0.09}, "Marcus's_barrier_eV": {"HSE06": 0.2, "DD-r²SCAN": 0.42, "HISS": 0.36, "r²SCAN": 0.08}, "emitted_light_eV": {"HSE06": 0.88, "DD-r²SCAN": 1.3, "HISS": 1.22, "r²SCAN": 0.52}, "its_width_at_0_K_eV": {"HSE06": 0.54, "DD-r²SCAN": 0.55, "HISS": 0.58}, "absorbed_light_that_frees_the_carrier_eV": {"HSE06": 2.83, "DD-r²SCAN": 3.32, "HISS": 3.34, "r²SCAN": 2.29}, "doubts_on_the_cross_section": "With the coupling at La_Zr–W_Hf(0) instead, HSE06 gives 3.6e-19 cm².", "direct_multiphonon_cross_section_at_300_K_cm²": {"HSE06": 1.3e-17, "DD-r²SCAN": 1.6e-19, "HISS": 7e-19, "r²SCAN": 2e-16}, "its_range_among_the_hybrids_in_decades": 1.9, "in_HSE06": {"coupling_eV_per_u½Å": 0.012, "coupling_taken_at": "La_Zr–W_Hf(-1)", "Sommerfeld_factor_at_300_K": 1.0, "coefficient_at_300_K_cm³_per_s": 1.1e-10, "cross_section_cm²": {"150 K": 8.8e-18, "450 K": 2.4e-17}, "its_activation_energy_near_300_K_eV": 0.03}}, "hole_capture": {"reaction": "La_Zr–W_Hf(-1) + h⁺ → La_Zr–W_Hf(0)", "centre": "attractive", "energy_released_eV": {"HSE06": 3.76, "DD-r²SCAN": 4.01, "HISS": 4.2, "r²SCAN": 3.07}, "barrier_rests_on_an_extended_curve_in": "HSE06, DD-r²SCAN, HISS and r²SCAN", "barrier_on_the_curves_eV": {"HISS": "over 2.5"}, "Marcus's_barrier_eV": {"HSE06": 1.98, "DD-r²SCAN": 2.22, "HISS": 2.32, "r²SCAN": 1.35}, "emitted_light_eV": {"HSE06": 2.79, "DD-r²SCAN": 3.01, "HISS": 3.15, "r²SCAN": 2.18}, "its_width_at_0_K_eV": {"HSE06": 0.53, "DD-r²SCAN": 0.54, "HISS": 0.56, "r²SCAN": 0.51}, "absorbed_light_that_frees_the_carrier_eV": {"HSE06": 4.74, "DD-r²SCAN": 5.03, "HISS": 5.28, "r²SCAN": 3.94}, "doubts_on_the_cross_section": "In HSE06 the capture releases over three times its relaxation energy, where one vibration gives far too little, and other routes usually take over. An attractive centre often captures much faster through its hydrogen-like states.", "direct_multiphonon_cross_section_at_300_K_cm²": {"HSE06": "under 1e-24", "DD-r²SCAN": "under 1e-24", "HISS": "under 1e-24", "r²SCAN": "under 1e-24"}, "in_HSE06": {"coupling_eV_per_u½Å": 0.011, "coupling_taken_at": "La_Zr–W_Hf(0)", "Sommerfeld_factor_at_300_K": 9.0}}, "agreement_between_methods": {"the_level_lies": {"in the gap's upper half": "HSE06, DD-r²SCAN, HISS and r²SCAN"}, "the_lower_barrier_on_the_curves_is": {"the electron's": "HSE06, DD-r²SCAN, HISS and r²SCAN"}, "the_electron's_capture_is": {"inverted": "HSE06, DD-r²SCAN, HISS and r²SCAN"}, "the_hole's_capture_is": {"inverted": "HSE06, DD-r²SCAN, HISS and r²SCAN"}, "range_of_λ_among_the_hybrids_as_percent_of_its_mean": 9}, "atoms_in_HSE06": {"orbital_that_takes_the_carrier": "By Löwdin's projections at x = 0.5 and one k-point, which can make like atoms differ, it has 68% on W1 (mostly d) and 6% on O1 (mostly p), and 1% on the half of the atoms that is furthest from the defect.", "bonds_and_near_distances_that_change_most_Å_from_0_to_-1": ["O3–Hf1 2.379 → 2.257", "O2–W1 1.942 → 2.058", "O2–Hf2 2.257 → 2.157", "Zr1–O1 2.169 → 2.084", "O4–W1 2.060 → 2.142", "O3–W1 1.982 → 2.060"], "columns": "atom | place at x = 0, in Å from the defect's middle | move to x = 1, in Å | moments at x = 0 and 1, in μB | Bader charges likewise", "nearest_atoms": ["La1 | -0.14 1.32 1.32 | 0.00 -0.01 -0.01 | 0.00 0.01 | 2.20 2.19", "W1 | 0.14 -1.32 -1.32 | 0.01 -0.05 0.01 | 0.76 1.51 | 2.88 2.49", "O1 | 0.63 -0.58 0.31 | 0.12 0.11 -0.01 | 0.00 0.04 | -1.25 -1.30", "O2 | -0.76 0.26 -1.99 | -0.03 0.07 0.02 | 0.05 0.05 | -1.30 -1.34", "O3 | 1.07 -2.58 -2.53 | 0.09 -0.09 -0.02 | 0.02 0.05 | -1.31 -1.35", "O4 | 1.78 -0.28 -2.01 | 0.03 0.03 -0.07 | 0.02 0.04 | -1.33 -1.34", "O5 | -1.23 -2.28 -0.08 | -0.04 0.00 0.02 | 0.03 0.04 | -1.34 -1.35", "O7 | 1.35 -2.78 -0.06 | -0.03 0.01 0.01 | 0.01 0.03 | -1.35 -1.35", "O8 | 1.26 2.55 2.65 | 0.00 0.00 0.00 | 0.00 0.00 | -1.38 -1.38", "O9 | -0.89 0.35 3.35 | 0.00 0.00 0.01 | 0.00 0.00 | -1.37 -1.37", "O10 | -2.13 0.33 0.46 | -0.01 0.01 0.02 | 0.00 0.00 | -1.35 -1.35", "O11 | -1.39 2.86 -0.08 | 0.00 0.01 0.01 | 0.00 0.00 | -1.39 -1.39", "O12 | -1.55 2.82 2.63 | -0.01 0.01 0.00 | 0.00 0.00 | -1.38 -1.38", "Zr1 | 2.43 -1.36 1.23 | -0.02 0.03 -0.01 | 0.01 0.02 | 2.74 2.73", "Hf1 | 2.77 -3.69 -1.28 | -0.01 0.02 -0.02 | 0.00 0.01 | 2.77 2.77", "Hf2 | -2.56 1.40 -1.26 | 0.03 -0.01 -0.01 | 0.01 0.01 | 2.78 2.77"]}, "curves_in_HSE06": {"columns": "x | Q in u½Å | the cell's energy in eV above its own minimum, of La_Zr–W_Hf(0) | of La_Zr–W_Hf(-1). Brackets mark a point that the curve leaves out, as one charge's electrons are changing their state there or before it, and a dash one that wasn't obtained.", "points": ["-1.82 | -3.26 | 2.610 | –", "-1.36 | -2.43 | 1.410 | (3.229)", "-0.90 | -1.62 | 0.609 | (2.436)", "-0.45 | -0.80 | 0.146 | 1.444", "0.00 | 0.00 | 0.000 | 0.694", "0.25 | 0.45 | 0.044 | 0.390", "0.50 | 0.90 | 0.175 | 0.173", "0.75 | 1.34 | 0.388 | 0.043", "1.00 | 1.79 | 0.682 | 0.000", "1.94 | 3.47 | (2.419) | 0.598", "2.44 | 4.37 | – | 1.398", "2.96 | 5.31 | – | 2.599"]}, "host_crystal": {"primitive_cell_Å": ["0.0000 5.0511 0.0000", "-0.0077 0.0000 5.0781", "5.2654 0.0000 -0.0080"], "supercell_matrix": [[-2, 1, -1], [1, -2, -1], [-1, -2, 1]], "nearest_image_Å": 12.5, "means_over_directions_in_r²SCAN": {"optical_permittivity": 4.88, "static_permittivity": 23.6, "mean_longitudinal_optical_phonon_meV": 83}, "masses_of_one_band_and_valley_in_HSE06": {"electron": {"density_of_states": 1.8, "harmonic_mean": 1.8}, "hole": {"density_of_states": 2.5, "harmonic_mean": 1.7}}}, "run_times": ["HSE06 relaxation and search for lower electronic states in our DFT code, 3 runs (144 atoms): 32 to 41 s each on one H100.", "HSE06 in our DFT code: both charges' relaxations, the points of both curves, and the searches for lower electronic states (144 atoms): 295 s on one H100.", "HSE06 relaxation of the perfect supercell, and band edges in the primitive cell, in our DFT code (144 atoms): 24 s on one H200.", "HSE06 electron–phonon couplings with the band edges in our DFT code (144 atoms): 183 s on one H100.", "DD-r²SCAN in our DFT code: both charges' relaxations, the points of both curves, and the searches for lower electronic states (144 atoms): 347 s on one H100.", "DD-r²SCAN relaxation of the perfect supercell, and band edges in the primitive cell, in our DFT code (144 atoms): 24 s on one H200.", "HISS in our DFT code: both charges' relaxations, the points of both curves, and the searches for lower electronic states (144 atoms): 373 s on one H100.", "HISS relaxation of the perfect supercell, and band edges in the primitive cell, in our DFT code (144 atoms): 34 s on one H200.", "r²SCAN in our DFT code: both charges' relaxations, the points of both curves, and the searches for lower electronic states (144 atoms): 1,107 s on 32 vCPUs (Intel Xeon 6975P-C).", "r²SCAN relaxation of the perfect supercell, and band edges in the primitive cell, in our DFT code (144 atoms): 17 s on 32 vCPUs (AMD EPYC)."]}